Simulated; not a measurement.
{"formula": "Na2LaYTe4", "space_group": "P2/m", "property": "relaxed structure and formation energy", "method": {"name": "r²SCAN+rVV10", "program": "dft"}, "notes": ["A learned potential took the relaxation's first steps, and DFT finished it. No distortion of lower symmetry was looked for, except any that an order of spins or orbitals brings, so the crystal may be unstable against one.", "The values with spin–orbit coupling rest on a further run, with no atom moved. All the others leave it out.", "The hull is built from a list of measured and predicted phases of these elements, in the same method. Most of those were relaxed by a learned potential and then loosely by DFT, which in a few left the potential's cell as it was.", "In our tests the cohesive energies of 22 transition metals missed by 0.4 eV per atom on average, and a compound carries its elements' errors in proportion.", "A label such as Na1 counts that element's sites, in the structure's order.", "The formation energy is relative to bcc Na, double hcp La, hcp Y (ferromagnetic in r²SCAN+rVV10, unlike the real metal; the moments lower that metal by about 40 meV per Y atom) and trigonal Te.", "Our list of phases has no other structure of this formula, so none was compared.", "The gap in r²SCAN+rVV10 is typically 20 to 30% too narrow, by our tests.", "With spin–orbit coupling a gap in r²SCAN+rVV10 is usually too narrow, so it needn't be nearer the real one than the gap without."], "values": {"formation_energy_eV_per_atom": -1.604, "energy_above_hull_meV_per_atom": 7, "cohesive_energy_eV_per_atom": 4.21, "band_gap_eV": 1.62, "gap_is_direct": false, "least_direct_gap_eV": 1.64, "density_g_per_cm3": 4.98, "volume_Å3_per_atom": 32.66, "magnetic_order": "none", "formation_energy_with_spin_orbit_eV_per_atom": -1.597, "band_gap_with_spin_orbit_eV": 1.36, "least_direct_gap_with_spin_orbit_eV": 1.37, "dimensions_of_bonding": 3, "is_polar": false, "nearest_neighbours_Å": {"Y–Te": 3.1, "Na–Te": 3.19, "La–Te": 3.2}, "neighbours": {"Na1": "6 Te (4 at 3.28 and 2 at 3.29 Å) [NaTe₆ octahedron, angles 87 to 93°]", "Na2": "6 Te at 3.19 Å [NaTe₆ octahedron, angles 87 to 93°]", "La": "6 Te (4 at 3.20 and 2 at 3.21 Å) [LaTe₆ octahedron]", "Y": "6 Te (2 at 3.10 and 4 at 3.11 Å) [YTe₆ octahedron]", "Te1": "1 Y at 3.10 Å, 3 Na (2 at 3.19 and 1 at 3.29 Å) and 2 La at 3.20 Å", "Te2": "2 Y at 3.11 Å, 3 Na (1 at 3.19 and 2 at 3.28 Å) and 1 La at 3.21 Å"}, "lowest_mixture_of_other_formulas": [{"formula": "NaLaTe2", "space_group": "R-3m", "share_of_atoms": 0.5, "formation_energy_eV_per_atom": -1.645, "structure_is_by_analogy": true}, {"formula": "NaYTe2", "space_group": "R-3m", "share_of_atoms": 0.5, "formation_energy_eV_per_atom": -1.577, "structure_is_by_analogy": true}], "energy_above_that_mixture_meV_per_atom": 7}, "structure": {"cell": {"a": 7.813, "b": 4.506, "c": 7.863, "beta": 109.3}, "sites": [["Na", "1a", 0, 0, 0], ["Na", "1e", 0.5, 0.5, 0], ["La", "1f", 0, 0.5, 0.5], ["Y", "1g", 0.5, 0, 0.5], ["Te", "2m", 0.258, 0, 0.7433], ["Te", "2n", 0.2638, 0.5, 0.2621]], "relaxed_in": "r²SCAN+rVV10", "before_relaxation": {"source": "a calculated one from the Alexandria database", "space_group": "P2/m", "cell": {"a": 7.862, "b": 4.537, "c": 7.99, "beta": 109.12}, "sites": [["Na", "1a", 0, 0, 0], ["Na", "1e", 0.5, 0.5, 0], ["La", "1f", 0, 0.5, 0.5], ["Y", "1g", 0.5, 0, 0.5], ["Te", "2m", 0.2564, 0, 0.7392], ["Te", "2n", 0.2647, 0.5, 0.2658]]}}, "notes_on_the_results": {"notes": ["Through its 6 Te, Na1 shares edges with 6 Na, 4 La and 2 Y, and corners with 6 Y. Through its 6 Te, Na2 shares edges with 6 Na, 2 La and 4 Y, and corners with 6 La. Through its 6 Te, La shares edges with 6 Na, 2 La and 4 Y, and corners with 6 Na. Through its 6 Te, Y shares edges with 6 Na, 4 La and 2 Y, and corners with 6 Na.", "No moments survive from a start with parallel spins.", "The band gap is indirect, from Γ to the zone-boundary point k = (0.5, 0.5, −0.5). The least direct gap lies at Γ. Here k is in the reciprocal axes of the conventional cell."], "on_the_method": {"known_error": "On compounds with a large volume per atom in our tests, it missed measured formation enthalpies by 0.06 eV per atom and volumes by 1.7% on average. Its competing phases and elements may have used any of our builds. Put on one zero, their energies agreed within 0.13 meV per atom in nine of ten, but about one magnetic run in fifty ended in another state."}}, "run_times": {"relaxation_and_ground_state": ["The learned potential PET-MAD, first guess at the structure, which DFT may not use (8 atoms): 11 s on 4 vCPUs (Intel Xeon).", "r²SCAN+rVV10 single point, 3 runs (8 atoms): from 8 s (32 k-points) to 34 s (32 k-points, spin-polarised) on 4 vCPUs (Intel Xeon), summing to 57 s.", "r²SCAN+rVV10 relaxation (8 atoms, 32 k-points, 5 steps): 24 s on 4 vCPUs (Intel Xeon).", "r²SCAN+rVV10 single point with band energies (8 atoms, 32 k-points, bands at 94 k-points): 19 s on 16 vCPUs (Intel Xeon).", "r²SCAN+rVV10 single point with band energies (8 atoms, 32 k-points, bands at 25 k-points): 25 s on 4 vCPUs (Intel Xeon).", "r²SCAN+rVV10+SOC single point with band energies, 2 runs (8 atoms, 32 k-points): 6 s (bands at 12 k-points) and 15 s (with a search for the band edges over many further k-points) on 16 vCPUs.", "Together these used 18 vCPU-minutes."]}}